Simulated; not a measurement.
{"formula": "ErZnGa", "space_group": "P6_3/mmc", "property": "plasma frequency and Fermi velocity", "method": {"name": "r²SCAN", "program": "Our DFT code and BoltzTraP2 26.3.1", "known_error": "In our tests on 28 metals, its plasma frequencies missed the measured ones by 13% in the median and were mostly too high, most of all in the magnets Fe and FeSn, at 1.7 and 2.6 times the measured."}, "notes": ["BoltzTraP2 interpolated the bands from 135 irreducible k-points. The sums over the Fermi surface are at 300 K, without spin–orbit coupling. The plasma frequency is Drude's, unscreened. All electrons are taken to have one mean free path λ, which isn't calculated. Correlations that make electrons heavier are left out.", "The remaining notes are on the crystal's structure and ground state.", "A real form can lie above another if it is made at high pressure or temperature. DFT can also misrank two forms, as r²SCAN puts rutile above anatase, and hcp Co above bcc.", "Er is calculated as trivalent, with its 4f electrons held in the core, so their moment and levels are left out. Its PAW file is pslibrary's, regenerated with an added f projector that was set by agreement with VASP."], "values": {"plasma_frequency_eV": 4.02, "rms_fermi_velocity_1e5_m_per_s": 5.77, "resistivity_times_mean_free_path_1e-16_ohm_m2": 19.9, "lowest_plasma_frequency_eV": 2.59, "highest_plasma_frequency_eV": 4.57, "resistivity_times_mean_free_path_along_best_axis_1e-16_ohm_m2": 16.4, "resistivity_times_mean_free_path_along_worst_axis_1e-16_ohm_m2": 34.4}, "structure": {"cell": {"a": 4.322, "c": 7.187}, "sites": [["Er", "2a", 0, 0, 0], ["Zn", "2c", "1/3", "2/3", 0.25], ["Ga", "2d", "1/3", "2/3", 0.75]], "relaxed_in": "r²SCAN", "starting_structure": "a calculated one from the Materials Project"}, "ground_state": {"method": "r²SCAN", "program": "our DFT code", "energy_above_hull_meV_per_atom": 33, "magnetic_order_without_4f_moments": "none"}, "notes_on_the_results": {"notes": ["The plasma frequency is 4.57 eV in the ab plane and 2.59 along c, with a root mean square of 4.02. On their own k-mesh, these sums have 0.36 states per eV and atom at the Fermi level.", "The resistivity times λ is 16.4 × 10⁻¹⁶ Ω m² in the ab plane and 34.4 along c, with a harmonic mean of 19.9.", "The remaining notes are on the crystal's structure and ground state.", "The crystal lies 33 meV per atom above another structure of this formula, one from the Materials Project in space group P6_3mc."]}, "run_times": {"this_property": ["Our DFT code, r²SCAN single point with band energies, 2 runs (6 atoms, 486 k-points): 11 s (bands at 64 k-points) and 12 s (bands at 135 k-points) on 4 vCPUs (AMD EPYC).", "Our DFT code, r²SCAN single point with band energies (6 atoms, 486 k-points, bands at 320 k-points): 9 s on 16 vCPUs (AMD EPYC).", "BoltzTraP2, band interpolation and Boltzmann transport, 2 runs (6 atoms, 6 bands): 12 s (64 irreducible k-points) and 13 s (135 irreducible k-points) on 4 vCPUs (AMD EPYC).", "Together these used 5.6 vCPU-minutes."]}}